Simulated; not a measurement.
{"formula": "LiTlCl4", "space_group": "C2/m", "property": "refractive index and optical absorption", "method": {"name": "r²SCAN+rVV10 by independent particles, moved to HSE06's gap, without excitons, local fields, phonons or spin–orbit coupling", "program": "dft", "known_error": "In our tests on 54 crystals with direct gaps over 1.2 eV, it missed the refractive index measured below the gap by 3% on average, while Abbe numbers were about a quarter too high, and absorption near the edge was often only half the measured."}, "notes": ["Local fields would lower the index and the absorption most for light polarised perpendicular to its layers. In our tests on four layered semiconductors, that index less the one within the layers was 0.2 to 0.6 too high, so a large birefringence may be half the real one, and a small one many times too small or of the wrong sign. If p, d or f levels of Tl form a band edge, spin–orbit coupling mixes them, which can brighten a weak or forbidden transition, though not one that parity forbids, and can shrink the spread between polarisations.", "The onsets share the error of HSE06's gap. In our tests on 150 semiconductors to which it gave 1 to 4 eV, HSE06 missed the measured gap by 0.3 eV on average, and was up to about 1 eV too narrow in ionic ones.", "The remaining notes are on the crystal's structure and ground state.", "The gap of a halide in r²SCAN+rVV10 is typically 25 to 35% too narrow, by our tests."], "caution": "The crystal's structure or ground state is in some doubt; see the notes after the results.", "structure": {"cell": {"a": 13.167, "b": 3.846, "c": 6.352, "beta": 117.42}, "sites": [["Li", "2a", 0, 0, 0], ["Tl", "2d", 0, 0.5, 0.5], ["Cl", "4i", 0.1278, 0, 0.7994], ["Cl", "4i", 0.3826, 0, 0.714]], "relaxed_in": "r²SCAN+rVV10", "starting_structure": "a calculated one from the Alexandria database"}, "values": {"refractive_index_at_long_wavelengths": 1.93, "electronic_permittivity": 3.73, "refractive_index_at_589_nm": 2.0, "refractive_index_at_589_nm_by_polarisation": {"at 55° from a": 1.94, "along b": 1.96, "at 28° from c": 2.09}, "birefringence_at_long_wavelengths": 0.13, "birefringence_at_589_nm": 0.147, "abbe_number": 18, "onset_of_direct_absorption_at_1_per_μm_eV": 3.39, "onset_above_band_gap_eV": 0.14, "onset_of_direct_absorption_at_10_per_μm_eV": 3.98, "direct_absorption_at_589_nm_per_μm": 0, "efficiency_of_an_ideal_solar_cell_0.5_μm_thick_by_direct_absorption_percent": 1.7}, "ground_state": {"method": "r²SCAN+rVV10", "program": "dft", "energy_above_hull_meV_per_atom": 1, "magnetic_order": "none"}, "notes_on_the_results": {"notes": ["Every transition is moved up by 0.85 eV, which makes the least direct gap 3.30 eV, as in HSE06. The band gap in HSE06 is 3.25 eV, and without phonons nothing is absorbed between the two.", "The transition across r²SCAN+rVV10's least direct gap, at Γ, is weak: its Kane energy 2|p|²/m is 0.73 eV, as a mean over polarisations. The first transition at that point whose mean Kane energy is 1 eV or more lies 0.48 eV higher.", "Some polarisation reaches 1 per μm at 3.31 eV, and at 3.67 eV all of them do, a spread of 0.37 eV. The first polarisation lies at 41° from a and the last at 16° from c, 88° apart.", "Up to 10 eV, the mean ε₂, smoothed by 0.1 eV, has peaks of 2.7 at 4.9 eV and 4.0 at 6.1 eV.", "The remaining notes are on the crystal's structure and ground state.", "Learned potentials relaxed some other structures of this formula and put them higher, and DFT didn't calculate them, so one may still be lower."]}, "run_times": {"this_property": ["HSE06 single point with band energies (6 atoms, 72 k-points, bands at 5 k-points): 10 s on 16 vCPUs (Intel Xeon).", "r²SCAN+rVV10 single point with independent-particle optics (6 atoms, 120 k-points, 60-point k-mesh for the optics, 49 bands, k·p interpolation between the k-points): 21 s on 4 vCPUs (AMD EPYC).", "r²SCAN+rVV10 single point with independent-particle optics (6 atoms, 120 k-points, 1 k-point for the optics, 11 empty bands): 14 s on 4 vCPUs (AMD EPYC).", "Together these used 5.0 vCPU-minutes."]}}